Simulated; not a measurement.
{"molecule": "Co(SiCl3)(CO)2", "what": "How dicarbonyl(trichlorosilyl)cobalt ionises, takes up an electron and breaks into ions, in the gas", "formula": "C2Cl3CoO2Si", "ligands": {"SiCl3": "trichlorosilyl", "CO": "carbonyl"}, "about": "Each species is calculated as one molecule in vacuum, in its lowest form found. Molecules are chosen to fill series, and some have never been made.", "series": ["The ions of Co(CO)2X, in the gas", "The ions of Co(SiCl3)(CO)ₙ, in the gas", "Ions by the loss of X from Co(CO)2X, in the gas", "Ions by the loss of SiCl3 from Co(SiCl3)(CO)ₙ, in the gas", "Ions by the loss of CO from Co(CO)2X, in the gas", "Ions by the loss of CO from Co(SiCl3)(CO)ₙ, in the gas"], "method": {"program": "PySCF 2.15.1, with density fitting. Our own code converges most of its orbitals, by direct minimisation, moves the atoms, and does some of its sums in a faster order.", "structures": "Relaxed in ωB97X-D3(BJ) and def2-TZVP (def2-SVP on C and H past 12 atoms), with core potentials beyond Kr, and with diffuse s and p functions for an anion. Differences of its forces gave the harmonic vibrations. Hirshfeld's charges and spins rest on spherical, spin-restricted Hartree–Fock atoms in their ground configurations, with fractional fillings.", "search": "A neutral's shapes, conformers and spins were searched with the learned potential OrbMol-v2, and then with DFT. Each ion was relaxed in its likely spins, first in def2-SVP, from the neutral's structure, from forms that the potential proposed and, with up to 8 atoms, from stretched and bent ones. It's the lowest form that any start reached, even if its bonds changed. Other isomers weren't searched for, and may lie lower. For Co(SiCl3)(CO)2 and Co(SiCl3)(CO), a low form with other bonds that the search had passed over was then tried in ωB97M-V. Whatever its spin, such a further form is given only if, with the shared terms, it's over 0.05 eV below the first in ωB97M-V, and below it in another functional too.", "energies": "Differences of single points on those structures, with all electrons and scalar relativity (X2C), in x2c-TZVPPall with diffuse s, p and d functions (on H, x2c-TZVPall with a diffuse s). Each electronic state is the lowest found in ωB97X-D3(BJ), and the other methods start from it. Open shells are unrestricted, and so is a singlet where that was found to lower it. The main method is ωB97M-V, whose VV10 term is added after convergence, and B2GP-PLYP is a double hybrid. Each species has the spin that is lowest in ωB97M-V, unless all three other functionals put another lower. PBE0, and r²SCAN more so, tend to spread a hole or an extra electron too widely, which makes such ions too stable. An anion counts only if it holds its electron, in ωB97M-V and at its own structure, since the energy of one that doesn't depends on the basis.", "shared_terms": "Every method's value includes the same spin–orbit shift, from two-component X2C with Boettger's screening, in a split-valence basis, with 30% exact and 70% non-collinear Slater exchange, whose spin part is scaled where a transition metal's spin would otherwise change. In tests that scaling itself lowered a state by up to 0.14 eV (2% of an ionisation energy), and which states had it isn't recorded. The shift can also miss much of a degenerate level's lowering, which matters most in small radicals of heavy metals. Adiabatic values and thresholds are for 0 K, with the same unscaled zero-point energies. Vertical ones have none. An affinity is positive where the anion lies below the neutral.", "neutrals_whose_search_was_refined_in_PBE0-D3(BJ)_in_dft": ["Co(CO)2", "SiCl3", "CO"]}, "checks_against_measurements": ["On 24 measured vertical ionisation energies of transition metals' compounds (d⁰ and d¹⁰ halides and oxides, metallocenes and two carbonyls), ωB97M-V is off by a mean of 0.22 eV (2.3%), which passes the limit of 5% that was set beforehand, as do its trends. It had no case like this one, so this counts as unchecked.", "On 23 measured adiabatic ionisation energies of transition metals' compounds (small oxides, carbonyls, Cp compounds and three monofluorides), ωB97M-V is off by a mean of 0.22 eV (2.9%), which passes the limit of 5% that was set beforehand, as do its trends. It had no case like this one, so this counts as unchecked.", "On 36 measured adiabatic electron affinities of transition metals' compounds (mostly oxides and carbonyls, with only two halides), ωB97M-V is off by a mean of 0.20 eV (9.8%), which passes the limit of 12% that was set beforehand, as do its trends. It had no case like this one, so this counts as unchecked.", "On 14 measured vertical detachment energies (two thirds of them of metal halides' closed-shell anions), ωB97M-V is off by a mean of 0.13 eV (2.7%), but that is too few to judge. It gave no value for 1 more. Its mean signed error is -2.0%, and its largest is 0.22 eV. Its differences between related molecules are 17% off, and 5 of the 5 that are clearly not zero have the right sign. The other methods' mean errors are PBE0-D3(BJ) 11.1% on 14, r²SCAN-D4 15.0% on 14, B2GP-PLYP-D3(BJ) 5.4% on 14, CCSD(T) 1.2% on 14.", "On 16 measured thresholds of dissociative ionisation (of halomethanes, three hydrides and three carbonyls), ωB97M-V is off by a mean of 0.25 eV (2.1%), which passes the limit of 3% that was set beforehand, as do its trends. It had no case like this one, so this counts as unchecked.", "Vertical affinities and the other thresholds have no check of their own."], "check_of_the_search": "120 of these molecules, of up to 25 atoms, were drawn at random and calculated again from other starts, with twice the search. Of 63 main-group ones, 59 kept their ionisation energies and adiabatic affinity within 0.05 eV (about 0.5% of an ionisation energy), and in 1 a value changed by over 0.2 eV or only one search found the ion. Of 57 with a transition metal, 54 kept their ionisation energies and adiabatic affinity within 0.05 eV (about 0.5% of an ionisation energy), and in none a value changed by over 0.2 eV or only one search found the ion.", "check_in_a_second_code": "Psi4 1.11 repeated ωB97M-V's single points for 56 small molecules drawn at random, from its own first guess and with no search for the electronic state. Of 99 adiabatic ionisation energies and affinities, 88 agree within 0.02 eV (about 0.2% of an ionisation energy, or 1% of an affinity), and 9 differ by over 0.1 eV. In 8 of those Psi4's total energies are the higher, as they would be if it stopped in a higher state. The median difference is 0.3 meV. ", "doubts": ["Some of these results are doubtful; see the notes after them."], "ionisation": {"vertical_ionisation_energy": {"eV": {"ωB97M-V": 8.28, "PBE0-D3(BJ)": 8.31, "r²SCAN-D4": 8.32, "B2GP-PLYP-D3(BJ)": 8.38}, "agreement": "They agree on its sign, and span 0.10 eV (1% of ωB97M-V's).", "of_which_eV": {"spin–orbit": 0.0}}, "adiabatic_ionisation_energy": {"eV": {"ωB97M-V": 7.17, "PBE0-D3(BJ)": 7.21, "r²SCAN-D4": 7.18, "B2GP-PLYP-D3(BJ)": 7.19}, "agreement": "They agree on its sign, and span 0.04 eV (1% of ωB97M-V's).", "of_which_eV": {"zero-point": 0.05, "spin–orbit": 0.0}}, "the_ion's_relaxation_from_the_neutral's_structure_in_ωB97M-V_eV": -1.16, "the_orbital_that_is_emptied_in_ωB97M-V": {"percent_on": {"Cl 3p": 26, "Si 3p": 20, "Si 3s": 14, "Co 3d": 14, "Co 4s": 9, "C 2p": 5, "beyond the free atoms' filled and partly filled shells": 6}, "rms_radius_Å": 2.1, "without_that_electron_it_is_a": "doublet"}}, "attachment": {"vertical_electron_affinity": {"eV": {"ωB97M-V": 1.54, "PBE0-D3(BJ)": 1.6, "r²SCAN-D4": 1.86, "B2GP-PLYP-D3(BJ)": 1.18}, "agreement": "They agree on its sign, and span 0.68 eV (44% of ωB97M-V's).", "of_which_eV": {"spin–orbit": 0.0}}, "adiabatic_electron_affinity": {"eV": {"ωB97M-V": 2.52, "PBE0-D3(BJ)": 2.65, "r²SCAN-D4": 2.93, "B2GP-PLYP-D3(BJ)": 2.36}, "agreement": "They agree on its sign, and span 0.57 eV (23% of ωB97M-V's).", "of_which_eV": {"zero-point": 0.0, "spin–orbit": 0.0}}, "anion's_vertical_detachment_energy": {"eV": {"ωB97M-V": 3.27, "PBE0-D3(BJ)": 3.35, "r²SCAN-D4": 3.45, "B2GP-PLYP-D3(BJ)": 3.04}, "agreement": "They agree on its sign, and span 0.41 eV (13% of ωB97M-V's).", "of_which_eV": {"spin–orbit": 0.0}}, "the_ion's_relaxation_from_the_neutral's_structure_in_ωB97M-V_eV": -0.98, "the_extra_electron's_orbital_in_the_relaxed_anion_in_ωB97M-V": {"percent_on": {"Co 3d": 42, "C 2p": 25, "O 2p": 14, "Si 3s": 5, "beyond the free atoms' filled and partly filled shells": 5}, "rms_radius_Å": 1.8, "without_that_electron_it_is_a": "triplet"}}, "breaking": {"a_threshold_is": "The least energy that an electron has to bring, for two parts at rest in their lowest forms. An ion can appear later than that, since no barrier or rate of breaking is calculated, and attachment happens only at the molecule's resonances, which aren't calculated either. A negative threshold means that the step gives out energy. To break a bond into neutrals or an ion pair, an electron usually has to excite the molecule first, which can take several eV more than the energy given. Only the breaks that are listed were calculated, and another, such as one within a ligand or the loss of H2 or HX, may need less.", "breaks": [{"parts": [{"species": "Co(CO)2", "name": "dicarbonylcobalt", "spins": {"Co(CO)2": "doublet", "Co(CO)2⁺": "triplet", "Co(CO)2⁻": "singlet"}, "in_ωB97M-V_eV": {"adiabatic ionisation energy": 6.65, "adiabatic electron affinity": 0.69}}, {"species": "SiCl3", "name": "silicon trichloride", "spins": {"SiCl3": "doublet", "SiCl3⁺": "singlet", "SiCl3⁻": "singlet"}, "in_ωB97M-V_eV": {"adiabatic ionisation energy": 7.75, "adiabatic electron affinity": 3.03}}], "thresholds": [{"bond dissociation energy at 0 K": "Co(SiCl3)(CO)2 → Co(CO)2 + SiCl3", "eV": {"ωB97M-V": 2.31, "PBE0-D3(BJ)": 2.16, "r²SCAN-D4": 2.07, "B2GP-PLYP-D3(BJ)": 1.33}, "agreement": "They agree on its sign, and span 0.98 eV (42% of ωB97M-V's).", "of_which_eV": {"zero-point": -0.03, "spin–orbit": -0.01}}, {"dissociative ionisation": "e⁻ + Co(SiCl3)(CO)2 → Co(CO)2⁺ + SiCl3 + 2 e⁻", "eV": {"ωB97M-V": 8.96, "PBE0-D3(BJ)": 9.02, "r²SCAN-D4": 9.4, "B2GP-PLYP-D3(BJ)": 9.08}, "agreement": "They agree on its sign, and span 0.44 eV (5% of ωB97M-V's).", "of_which_eV": {"zero-point": -0.02, "spin–orbit": -0.01}, "dissociation_energy_of_Co(SiCl3)(CO)2⁺_into_these_in_ωB97M-V_eV": 1.79}, {"dissociative ionisation": "e⁻ + Co(SiCl3)(CO)2 → Co(CO)2 + SiCl3⁺ + 2 e⁻", "eV": {"ωB97M-V": 10.06, "PBE0-D3(BJ)": 10.11, "r²SCAN-D4": 10.04, "B2GP-PLYP-D3(BJ)": 9.17}, "agreement": "They agree on its sign, and span 0.94 eV (9% of ωB97M-V's).", "of_which_eV": {"zero-point": -0.01, "spin–orbit": -0.01}, "dissociation_energy_of_Co(SiCl3)(CO)2⁺_into_these_in_ωB97M-V_eV": 2.89}, {"dissociative attachment": "e⁻ + Co(SiCl3)(CO)2 → Co(CO)2⁻ + SiCl3", "eV": {"ωB97M-V": 1.62, "PBE0-D3(BJ)": 1.28, "r²SCAN-D4": 1.03, "B2GP-PLYP-D3(BJ)": 1.79}, "agreement": "They agree on its sign, and span 0.76 eV (47% of ωB97M-V's).", "of_which_eV": {"zero-point": -0.04, "spin–orbit": -0.01}, "dissociation_energy_of_Co(SiCl3)(CO)2⁻_into_these_in_ωB97M-V_eV": 4.13}, {"dissociative attachment": "e⁻ + Co(SiCl3)(CO)2 → Co(CO)2 + SiCl3⁻", "eV": {"ωB97M-V": -0.72, "PBE0-D3(BJ)": -0.63, "r²SCAN-D4": -0.62, "B2GP-PLYP-D3(BJ)": -1.51}, "agreement": "They agree on its sign, and span 0.89 eV (124% of ωB97M-V's).", "of_which_eV": {"zero-point": -0.06, "spin–orbit": -0.01}, "dissociation_energy_of_Co(SiCl3)(CO)2⁻_into_these_in_ωB97M-V_eV": 1.8}, {"ion pair": "e⁻ + Co(SiCl3)(CO)2 → Co(CO)2⁺ + SiCl3⁻ + e⁻", "eV": {"ωB97M-V": 5.93, "PBE0-D3(BJ)": 6.22, "r²SCAN-D4": 6.72, "B2GP-PLYP-D3(BJ)": 6.23}, "agreement": "They agree on its sign, and span 0.79 eV (13% of ωB97M-V's).", "of_which_eV": {"zero-point": -0.05, "spin–orbit": -0.01}}]}, {"parts": [{"species": "Co(SiCl3)(CO)", "name": "carbonyl(trichlorosilyl)cobalt", "spins": {"Co(SiCl3)(CO)": "triplet", "Co(SiCl3)(CO)⁺": "doublet", "Co(SiCl3)(CO)⁻": "doublet"}, "in_ωB97M-V_eV": {"adiabatic ionisation energy, to Co(SiCl3)(CO)⁺ (rearranged)": 7.56, "adiabatic electron affinity": 2.03}, "notes": ["Co(SiCl3)(CO)⁺ has 1 new Co–Cl contact at a bonding distance (2.24 Å).", "In the search's def2-SVP, the lowest form with the neutral's bonds is a doublet 1.0 eV higher, which may not be a minimum."]}, {"species": "CO", "name": "carbon monoxide", "spins": {"CO": "singlet", "CO⁺": "doublet"}, "in_ωB97M-V_eV": {"adiabatic ionisation energy": 14.21}, "notes": ["No form of CO⁻ was found that holds its electron and lies less than 1 eV above CO, in ωB97X-D3(BJ) and without zero-point energy."]}], "thresholds": [{"bond dissociation energy at 0 K": "Co(SiCl3)(CO)2 → Co(SiCl3)(CO) + CO", "eV": {"ωB97M-V": 0.78, "PBE0-D3(BJ)": 0.98, "r²SCAN-D4": 1.37, "B2GP-PLYP-D3(BJ)": 0.94}, "agreement": "They agree on its sign, and span 0.59 eV (76% of ωB97M-V's).", "of_which_eV": {"zero-point": -0.07, "spin–orbit": -0.01}}, {"dissociative ionisation": "e⁻ + Co(SiCl3)(CO)2 → Co(SiCl3)(CO)⁺ (rearranged) + CO + 2 e⁻", "eV": {"ωB97M-V": 8.34, "PBE0-D3(BJ)": 8.55, "r²SCAN-D4": 8.67, "B2GP-PLYP-D3(BJ)": 8.63}, "agreement": "They agree on its sign, and span 0.33 eV (4% of ωB97M-V's).", "of_which_eV": {"zero-point": -0.04, "spin–orbit": 0.0}, "dissociation_energy_of_Co(SiCl3)(CO)2⁺_into_these_in_ωB97M-V_eV": 1.17}, {"dissociative ionisation": "e⁻ + Co(SiCl3)(CO)2 → Co(SiCl3)(CO) + CO⁺ + 2 e⁻", "eV": {"ωB97M-V": 14.99, "PBE0-D3(BJ)": 14.95, "r²SCAN-D4": 15.2, "B2GP-PLYP-D3(BJ)": 14.96}, "agreement": "They agree on its sign, and span 0.25 eV (2% of ωB97M-V's).", "of_which_eV": {"zero-point": -0.06, "spin–orbit": -0.01}, "dissociation_energy_of_Co(SiCl3)(CO)2⁺_into_these_in_ωB97M-V_eV": 7.82}, {"dissociative attachment": "e⁻ + Co(SiCl3)(CO)2 → Co(SiCl3)(CO)⁻ + CO", "eV": {"ωB97M-V": -1.25, "PBE0-D3(BJ)": -1.09, "r²SCAN-D4": -1.03, "B2GP-PLYP-D3(BJ)": -1.08}, "agreement": "They agree on its sign, and span 0.22 eV (18% of ωB97M-V's).", "of_which_eV": {"zero-point": -0.08, "spin–orbit": -0.01}, "dissociation_energy_of_Co(SiCl3)(CO)2⁻_into_these_in_ωB97M-V_eV": 1.27}, {"ion pair": "e⁻ + Co(SiCl3)(CO)2 → Co(SiCl3)(CO)⁻ + CO⁺ + e⁻", "eV": {"ωB97M-V": 12.97, "PBE0-D3(BJ)": 12.89, "r²SCAN-D4": 12.8, "B2GP-PLYP-D3(BJ)": 12.95}, "agreement": "They agree on its sign, and span 0.17 eV (1% of ωB97M-V's).", "of_which_eV": {"zero-point": -0.08, "spin–orbit": -0.01}}]}], "notes": ["In ωB97M-V the lowest dissociative ionisation here is e⁻ + Co(SiCl3)(CO)2 → Co(SiCl3)(CO)⁺ (rearranged) + CO + 2 e⁻, at 8.34 eV. It's the lowest in the other methods too.", "Of the thresholds given, the lowest whose ion keeps its own bonds is e⁻ + Co(SiCl3)(CO)2 → Co(CO)2⁺ + SiCl3 + 2 e⁻, at 8.96 eV.", "In ωB97M-V the lowest dissociative attachment here is e⁻ + Co(SiCl3)(CO)2 → Co(SiCl3)(CO)⁻ + CO, at -1.25 eV. Another is lower in B2GP-PLYP-D3(BJ)."]}, "structures": [{"species": "Co(SiCl3)(CO)2", "spin": "triplet", "⟨S²⟩_in_ωB97M-V": 2.03, "spins_relaxed": ["singlet", "triplet"], "electronic_energies_of_other_low_spins_over_this_one_eV": {"singlet": {"ωB97M-V": 0.1, "PBE0-D3(BJ)": 0.01, "r²SCAN-D4": -0.38, "B2GP-PLYP-D3(BJ)": -0.83}}, "starts_relaxed": {"by the learned potential": 34, "by DFT": 5}, "in_ωB97X-D3(BJ)": {"parts": [{"part": "Co", "count": 1, "Hirshfeld_charge_e": 0.07, "Hirshfeld_spin": 1.87}, {"part": "SiCl3", "count": 1, "distances_Å": {"Co–Si": 2.287}, "Hirshfeld_charge_e": -0.22, "Hirshfeld_spin": 0.11}, {"part": "CO", "count": 1, "distances_Å": {"Co–C": 1.893}, "Hirshfeld_charge_e": 0.08, "Hirshfeld_spin": 0.03}, {"part": "CO", "count": 1, "distances_Å": {"Co–C": 1.899}, "Hirshfeld_charge_e": 0.07, "Hirshfeld_spin": -0.01}], "angles_degrees": {"C–Co–C": [105], "C–Co–Si": [99, 152]}, "zero_point_energy_eV": 0.584, "atoms_Å": "Co 0.000 0.000 0.000; Cl 0.466 -1.842 -3.451; Si 1.008 -0.498 -1.992; Cl -0.358 1.178 -2.262; Cl 2.831 0.233 -2.612; C -1.537 0.300 1.064; O -2.449 0.534 1.685; C 1.321 1.166 0.708; O 2.170 1.830 1.043"}}, {"species": "Co(SiCl3)(CO)2⁺", "spin": "doublet", "⟨S²⟩_in_ωB97M-V": 0.81, "spins_relaxed": ["doublet", "quartet"], "starts_relaxed": {"by the learned potential": 36, "by DFT": 6}, "in_ωB97X-D3(BJ)": {"parts": [{"part": "Co", "count": 1, "Hirshfeld_charge_e": 0.17, "Hirshfeld_spin": 1.18}, {"part": "SiCl3", "count": 1, "distances_Å": {"Co–Si": 2.211}, "Hirshfeld_charge_e": 0.44, "Hirshfeld_spin": -0.14}, {"part": "CO", "count": 1, "distances_Å": {"Co–C": 1.968}, "Hirshfeld_charge_e": 0.21, "Hirshfeld_spin": 0.0}, {"part": "CO", "count": 1, "distances_Å": {"Co–C": 1.821}, "Hirshfeld_charge_e": 0.17, "Hirshfeld_spin": -0.04}], "angles_degrees": {"C–Co–C": [104], "C–Co–Si": [95, 161]}, "zero_point_energy_eV": 0.633, "atoms_Å": "Co 0.000 0.000 0.000; Cl 1.572 -2.466 -2.208; Si 1.067 -0.577 -1.848; Cl -1.029 -0.277 -2.013; Cl 2.089 0.754 -2.913; C -1.448 0.507 1.233; O -2.265 0.796 1.939; C 1.492 -0.013 1.044; O 2.428 -0.029 1.665"}}, {"species": "Co(SiCl3)(CO)2⁻", "spin": "doublet", "⟨S²⟩_in_ωB97M-V": 0.82, "spins_relaxed": ["doublet", "quartet"], "starts_relaxed": {"by the learned potential": 36, "by DFT": 6}, "in_ωB97X-D3(BJ)": {"parts": [{"part": "Co", "count": 1, "Hirshfeld_charge_e": -0.09, "Hirshfeld_spin": 1.2}, {"part": "SiCl3", "count": 1, "distances_Å": {"Co–Si": 2.273}, "Hirshfeld_charge_e": -0.59, "Hirshfeld_spin": -0.01}, {"part": "CO", "count": 2, "distances_Å": {"Co–C": 1.787}, "Hirshfeld_charge_e": -0.16, "Hirshfeld_spin": -0.1}], "angles_degrees": {"C–Co–C": [135], "C–Co–Si": [112]}, "zero_point_energy_eV": 0.582, "atoms_Å": "Co 0.000 0.000 0.000; Cl -2.488 0.693 2.842; Si -1.109 1.417 1.388; Cl -0.068 2.816 2.612; Cl -2.369 2.737 0.287; C 1.565 0.666 -0.548; O 2.564 1.140 -0.873; C -0.931 -1.486 -0.343; O -1.571 -2.425 -0.536"}}], "notes_on_the_results": {"doubts": ["The double hybrid lies 0.88 eV outside the other functionals' range for e⁻ + Co(SiCl3)(CO)2 → Co(CO)2 + SiCl3⁺ + 2 e⁻ (and over 0.6 eV for 2 more thresholds). Either side may be wrong, as where one determinant describes a species badly.", "The methods disagree on the spin of Co(SiCl3)(CO)2: the singlet is lower in r²SCAN-D4 and B2GP-PLYP-D3(BJ), by up to 0.83 eV. The relaxed Co(SiCl3)(CO)2 is taken as the triplet in every method.", "In the reference determinant of B2GP-PLYP-D3(BJ), Co(SiCl3)(CO)2⁺ is a mixture of spins (⟨S²⟩ is 1.11, against 0.75 for a pure doublet), which makes B2GP-PLYP-D3(BJ) less sure.", "In the reference determinant of B2GP-PLYP-D3(BJ), Co(SiCl3)(CO)2⁻ is a mixture of spins (⟨S²⟩ is 1.51, against 0.75 for a pure doublet), which makes B2GP-PLYP-D3(BJ) less sure.", "In the reference determinant of B2GP-PLYP-D3(BJ), Co(CO)2 is a mixture of spins (⟨S²⟩ is 0.92, against 0.75 for a pure doublet), which makes B2GP-PLYP-D3(BJ) less sure.", "The methods disagree on the spin of Co(CO)2⁻: the triplet is lower in B2GP-PLYP-D3(BJ), by up to 0.11 eV. The relaxed Co(CO)2⁻ is taken as the singlet in every method.", "In ωB97M-V, Co(CO)2⁻ is a mixture of spins (⟨S²⟩ is 1.20, against 0.00 for a pure singlet), and no energy is corrected for that.", "The methods disagree on the form of Co(SiCl3)(CO): another is lower in r²SCAN-D4, by up to 0.12 eV.", "In the reference determinant of B2GP-PLYP-D3(BJ), Co(SiCl3)(CO)⁺ is a mixture of spins (⟨S²⟩ is 1.30, against 0.75 for a pure doublet), which makes B2GP-PLYP-D3(BJ) less sure.", "In the reference determinant of B2GP-PLYP-D3(BJ), Co(SiCl3)(CO)⁻ is a mixture of spins (⟨S²⟩ is 1.62, against 0.75 for a pure doublet), which makes B2GP-PLYP-D3(BJ) less sure.", "In ωB97M-V, Co(SiCl3)(CO)2⁺ at the neutral's structure is a mixture of spins (⟨S²⟩ is 1.27, against 0.75 for a pure doublet), and no energy is corrected for that.", "In ωB97M-V, Co(SiCl3)(CO)2⁻ at the neutral's structure is a mixture of spins (⟨S²⟩ is 0.92, against 0.75 for a pure doublet), and no energy is corrected for that.", "In B2GP-PLYP-D3(BJ), Co(SiCl3)(CO)2⁻ at the neutral's structure slid away from the electronic state that it started in."]}, "run_times": ["search over shapes, conformers and spins, with the learned potential OrbMol-v2, 2 runs (7 to 9 atoms): 38 to 45 s each on 4 vCPUs (AMD EPYC).", "ωB97X-D3(BJ) relaxations of a neutral species, with its vibrations, and its single points in four functionals and with spin–orbit coupling, and its ions at that structure, its Hartree–Fock orbitals and its dipole in small fields, in PySCF, 3 runs (7 to 9 atoms): 1,326 to 3,745 s each on 8 vCPUs (AMD EPYC).", "search over the ions' shapes, conformers and spins, with the learned potential OrbMol-v2, 4 runs (4 to 9 atoms): 15 to 70 s each on 4 vCPUs (AMD EPYC).", "ωB97X-D3(BJ) relaxations of a cation, with its vibrations, and its single points in four functionals and with spin–orbit coupling, in PySCF, 2 runs (7 to 9 atoms): 2,549 to 3,352 s each on 8 vCPUs (AMD EPYC).", "ωB97X-D3(BJ) relaxations of an anion, with its vibrations, and its single points in four functionals and with spin–orbit coupling, in PySCF, 2 runs (7 to 9 atoms): 2,911 to 4,635 s each on 8 vCPUs (AMD EPYC).", "ωB97X-D3(BJ) relaxations of a neutral species, with its vibrations, and its single points in four functionals and with spin–orbit coupling, and its ions at that structure, its Hartree–Fock orbitals and its dipole in small fields, in PySCF, 4 runs (2 to 7 atoms): 21 to 1,557 s each on 4 vCPUs (AMD EPYC).", "ωB97X-D3(BJ) relaxations of a cation, with its vibrations, and its single points in four functionals and with spin–orbit coupling, in PySCF, 3 runs (2 to 5 atoms): 26 to 558 s each on 4 vCPUs (AMD EPYC).", "ωB97X-D3(BJ) relaxations of an anion, with its vibrations, and its single points in four functionals and with spin–orbit coupling, in PySCF, 2 runs (4 to 5 atoms): 212 to 952 s each on 4 vCPUs (AMD EPYC).", "ωB97X-D3(BJ) relaxations of an anion, in PySCF (2 atoms): 14 s on 4 vCPUs (AMD EPYC)."]}